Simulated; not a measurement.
{"property": "core-level binding energies and their shifts (XPS)", "surface": "hydroxylated monoclinic HfO₂(-111), with 2.3 terminal OH, 2.3 bridging OH and 2.3 H₂O per nm²", "species": "XeF2 (xenon difluoride), after a reaction on the surface. It is split into Xe (with no bond to the surface) and 2 × F (bonded to the surface's Hf). Within the adsorbate 2 Xe–F bonds opened. Within the slab 1 O–O and 1 Hf–O bonds formed.", "structure_from": "r²SCAN+rVV10 in our DFT code relaxed it, after a search with a learned potential. That search was for the whole adsorbate and met this product on the way, so other products may lie lower, and the barrier to it wasn't calculated. In that functional it lies at -2.86 eV from the clean slab and the free adsorbate.", "series": ["Core levels of the products of the adsorption of fluorinating gases on hydroxylated monoclinic HfO₂(-111), with 2.3 terminal OH, 2.3 bridging OH and 2.3 H₂O per nm², changing the gas", "Core levels of the products of the adsorption of XeF2 on monoclinic HfO₂(-111), changing how the surface is ended"], "slab": "The slab was cut from the bulk crystal, with 3 trilayers, of which the lowest is held. Water was partly split on it, at places that were sought with the learned potential PET-MAD and ranked in r²SCAN+rVV10. Its back has the same ending, which is held too. Here its cell has 24 H, 84 O, 36 Hf, Xe and 2 F in all, on 1.31 nm², which makes 0.76 of the added species per nm².", "definition": "A binding energy is the energy that takes one electron out of that atom's core shell, with the other electrons relaxed and the nuclei held, as in the main line of an X-ray photoelectron spectrum (XPS). It counts from the clean face's vacuum level, with the substrate's own lines held where they are on the clean face, as spectra are aligned in practice. A measured spectrum counts from the sample's Fermi level, and so lies several eV lower, so it's the distances between the lines here, the substrate's included, that compare with one. A shift is this line less the other, so that a positive one is a higher binding energy. Its initial-state part is the change in the depth of the shell's Kohn–Sham level without a hole, and its final-state part is the rest, which is negative where the hole is better screened. Satellites, multiplets and vibrations are left out.", "method": "Plane-wave PAW DFT in VASP 6.6.1, in r²SCAN, HSE06 and PBEsol, all on that one structure, with a cutoff of 450 eV, real-space projectors, Gaussian smearing of 0.05 eV, the Γ point, and the Coulomb kernel cut off across the vacuum. The PAW files are H, O, Hf_sv_GW, Xe_GW and F. Each energy is the difference of two self-consistent total energies, with and without the hole (ΔSCF). The hole is spherical and has no spin, and the rest of the core is frozen. The runs have no spin. The electron leaves the slab. Our own classical correction turns the thin slab, with a hole in every cell, into a thick solid with one hole. It treats the hole as a charge in a layered dielectric (after Komsa and Pasquarello, Phys. Rev. Lett. 110, 095505, 2013), whose permittivity is the slab's own answer to a field in r²SCAN. With a hole the bands' fillings are held, with few or no empty bands, so VASP's warnings of too few bands and of their order are expected. The energy is minimised until a step gains under 3 meV, or for at most 16 steps (twice, if those still gain over 30), in PBEsol from the ground state's orbitals, and then in each other functional from the last one's. That aims at the state which grows out of the ground state, though where the hole pulls an empty level down, electrons can drift into it. Charges are Bader's, from critic2, and count the hole's own. They're only a rough guide to a shift, since a hole makes its atom's basin swell, and the border between two atoms of one element moves easily. So a species' gain of Bader electrons overstates what the hole draws from the slab, most of all where its atom is bonded to the surface. A bond here is a distance within about 0.4 Å of the sum of two covalent radii.", "scale": "The calculation gives only differences, so each functional is made to match one measured line of each element, which no shift depends on: F 1s at 694.31 eV in HF gas (as given by Beach, 1985); Xe 3d5/2 at 676.7 eV in Xe gas (as given by Schippers et al., 2014); Hf 4f7/2 at 14.2 eV from the Fermi level in hafnium (as given by the X-Ray Data Booklet), with HSE06 made to match r²SCAN on HfCl4 gas instead; O 1s at 539.9 eV in H2O gas (as given by Ozaki et al., 2016). ", "known_errors": "Our lab check was on OH, water and small molecules on oxides, half of them on TiO₂. r²SCAN missed 14 measured shifts between two lines of one element in one sample by 0.30 eV on average, or 11% of their mean size (HSE06 by 0.31 eV and PBEsol by 0.29 eV), and by 1.1 at most, and had the right sign in 14 of the 14 of 0.2 eV or more. It missed 4 distances between lines of unlike elements by 0.34 eV on average, or 0.16% (HSE06 by 0.26 eV and PBEsol by 0.53 eV), and by 0.5 at most. That met our own marks. It had no case like this one, with such a species on this sort of substrate, so these values' errors may be larger. A transition metal's own line in a compound is less sure: r²SCAN missed 6 measured shifts of Ti, Cr, Fe and Co between gases by 0.45 eV on average, or 18% (HSE06 by 0.30 eV). The scale of Hf is set in a metallic crystal, and carries over to other materials less well. On such scales r²SCAN's binding energies of gases were off from measurements by -0.1 to +0.1 eV for Sn, -1.2 to -0.3 eV for Ti, -1.1 to -0.3 eV for Cr, +0.3 to +0.4 eV for Fe and +0.2 to +0.9 eV for Co (at most 0.3%), and no other element was tested. A distance between such a line and another element's has that error too, and shifts between like compounds should be surer. On the molecules by which we chose the PAW files, r²SCAN's shifts differed on average from those of all-electron PySCF, whose whole core relaxes, by 0.03 eV for F (3%; 8 molecules; 0.01 eV in the final-state part alone), 0.04 eV for Xe (1%; 2 molecules; 0.05 eV in the final-state part alone), 0.04 eV for Hf (2%; 3 molecules; 0.25 eV in the final-state part alone) and 0.03 eV for O (2%; 8 molecules; 0.05 eV in the final-state part alone). In tests on a few insulators and semiconductors, a line moved by 0.03 eV on average and 0.16 at most with the holes twice as far apart, at the same coverage (21 holes, in PBEsol); by 0.03 eV on average and 0.10 at most with a thicker slab (9 holes, in PBEsol); by 0.01 eV on average and 0.08 at most with a finer k-mesh (15 holes, in PBEsol); by 0.03 eV on average and 0.13 at most with a cutoff of 600 eV and exact projectors (9 holes, in r²SCAN). Between our thin slabs of one compound, the distance of the substrate's own lines from each other varies by up to about 0.4 eV (0.7 in SrTiO₃). No shift of a surface species from a free molecule was checked against measurements, and such a one also has the error of the face's vacuum level. The lines are for this coverage, and include the field of the species in the other cells. In three PBEsol tests outside metals, a quarter of the coverage moved a line by 0.14 to 0.37 eV, or 14 to 27% of the species' change to the vacuum level. A line also depends on its structure: bonds 0.02 Å shorter moved one molecule's Hf 4f by 0.22 eV.", "not_calculated": "The lines of 1 further sort of atom in or beside the species.", "substrate": {"about": "Its own lines are of a hole on one atom near the clean slab's middle, which is only 5 Å under its outermost atoms, moved by their initial-state shifts to the mean of that element's atoms there.", "binding_energy_eV": {"Hf 4f7/2": {"r²SCAN": 20.85, "HSE06": 20.83, "PBEsol": 20.5}, "O 1s": {"r²SCAN": 534.74, "HSE06": 534.72, "PBEsol": 534.89}}, "standard_deviation_of_those_atoms'_levels_in_r²SCAN_eV": {"Hf": 0.04, "O": 0.27}, "electronic_permittivity_in_the_slab's_middle_in_r²SCAN": 4.5, "change_of_the_vacuum_level_from_the_clean_face's_in_r²SCAN_eV": 0.07}, "lines": [{"line": "F 1s", "atom": "F1", "which_is": "F, bonded to 2 Hf of the surface", "atoms_like_it_with_itself": 1, "bond_lengths_ang": {"surface Hf": [2.12, 2.31]}, "height_over_the_clean_face's_outermost_heavy_atom_ang": -0.7, "binding_energy_eV": {"r²SCAN": 689.58, "HSE06": 689.52, "PBEsol": 689.56}, "shifts": [{"from": "free XeF2's F bonded to Xe", "eV": {"r²SCAN": -1.76, "HSE06": -1.7, "PBEsol": -1.91}, "initial-state_part_in_r²SCAN_eV": -0.79, "final-state_part_in_r²SCAN_eV": -0.97}], "in_r²SCAN": {"bader_charge_without_and_with_the_hole_e": [-0.78, -0.02], "species'_gain_of_bader_electrons_with_the_hole": 0.22, "correction_for_the_hole's_images_already_included_eV": 2.45}}, {"line": "Xe 3d5/2", "atom": "Xe2", "which_is": "Xe (which has no bond to the surface)", "atoms_like_it_with_itself": 1, "height_over_the_clean_face's_outermost_heavy_atom_ang": 1.6, "binding_energy_eV": {"r²SCAN": 675.59, "HSE06": 675.57, "PBEsol": 675.52}, "shifts": [{"from": "free XeF2's Xe bonded to 2 F", "eV": {"r²SCAN": -4.03, "HSE06": -4.26, "PBEsol": -3.96}, "initial-state_part_in_r²SCAN_eV": -2.95, "final-state_part_in_r²SCAN_eV": -1.08}], "in_r²SCAN": {"bader_charge_without_and_with_the_hole_e": [0.02, 0.95], "species'_gain_of_bader_electrons_with_the_hole": 0.08, "correction_for_the_hole's_images_already_included_eV": 2.89}}, {"line": "F 1s", "atom": "F3", "which_is": "F, bonded to Hf of the surface", "atoms_like_it_with_itself": 1, "bond_lengths_ang": {"surface Hf": [2.01]}, "hydrogen_bonds": ["accepted from O, 1.95 Å from the H"], "height_over_the_clean_face's_outermost_heavy_atom_ang": 0.1, "binding_energy_eV": {"r²SCAN": 688.45, "HSE06": 688.37, "PBEsol": 688.51}, "shifts": [{"from": "free XeF2's F bonded to Xe", "eV": {"r²SCAN": -2.89, "HSE06": -2.85, "PBEsol": -2.95}, "initial-state_part_in_r²SCAN_eV": -2.0, "final-state_part_in_r²SCAN_eV": -0.89}], "in_r²SCAN": {"bader_charge_without_and_with_the_hole_e": [-0.76, 0.01], "species'_gain_of_bader_electrons_with_the_hole": 0.22, "correction_for_the_hole's_images_already_included_eV": 2.57}}, {"line": "Hf 4f7/2", "atom": "Hf4", "which_is": "surface Hf bonded to 7 O, and to F of the species", "atoms_like_it_with_itself": 1, "bond_lengths_ang": {"O": "1.99 to 2.60", "species F": [2.31]}, "height_over_the_clean_face's_outermost_heavy_atom_ang": -2.4, "binding_energy_eV": {"r²SCAN": 21.37, "HSE06": 21.39, "PBEsol": 20.99}, "shifts": [{"from": "the substrate's own line", "eV": {"r²SCAN": 0.52, "HSE06": 0.56, "PBEsol": 0.49}, "initial-state_part_in_r²SCAN_eV": 0.43, "final-state_part_in_r²SCAN_eV": 0.09}], "in_r²SCAN": {"bader_charge_without_and_with_the_hole_e": [2.66, 2.8], "correction_for_the_hole's_images_already_included_eV": 2.33}}, {"line": "O 1s", "atom": "O5", "which_is": "surface O bonded to O and 3 Hf", "atoms_like_it_with_itself": 2, "bond_lengths_ang": {"O": [1.48], "Hf": [2.17, 2.23, 2.6]}, "height_over_the_clean_face's_outermost_heavy_atom_ang": -2.5, "doubt": "Its energy was slow to settle, probably as electrons drifted into a level that the hole pulls down. So every functional's value may include some or all of that transfer, and a measured line may be split, or lie higher. ", "binding_energy_eV": {"r²SCAN": 537.13, "HSE06": 537.34, "PBEsol": 537.16}, "shifts": [{"from": "the substrate's own line", "eV": {"r²SCAN": 2.39, "HSE06": 2.62, "PBEsol": 2.27}, "initial-state_part_in_r²SCAN_eV": 2.33, "final-state_part_in_r²SCAN_eV": 0.06}], "in_r²SCAN": {"bader_charge_without_and_with_the_hole_e": [-0.69, -0.42], "range_of_the_like_atoms'_initial-state_shifts_from_this_one_eV": [0.0, 0.28], "correction_for_the_hole's_images_already_included_eV": 2.31}}, {"line": "Hf 4f7/2", "atom": "Hf6", "which_is": "surface Hf bonded to 6 O, and to F of the species", "atoms_like_it_with_itself": 2, "bond_lengths_ang": {"O": [2.11, 2.12, 2.15, 2.19, 2.2, 2.22], "species F": [2.01]}, "height_over_the_clean_face's_outermost_heavy_atom_ang": -1.8, "binding_energy_eV": {"r²SCAN": 21.04, "HSE06": 21.02, "PBEsol": 20.68}, "shifts": [{"from": "the substrate's own line", "eV": {"r²SCAN": 0.18, "HSE06": 0.19, "PBEsol": 0.18}, "initial-state_part_in_r²SCAN_eV": -0.05, "final-state_part_in_r²SCAN_eV": 0.23}], "in_r²SCAN": {"bader_charge_without_and_with_the_hole_e": [2.71, 2.88], "range_of_the_like_atoms'_initial-state_shifts_from_this_one_eV": [0.0, 0.35], "correction_for_the_hole's_images_already_included_eV": 2.37}}, {"line": "Hf 4f7/2", "atom": "Hf7", "which_is": "surface Hf bonded to 8 O", "atoms_like_it_with_itself": 1, "bond_lengths_ang": {"O": "2.08 to 2.34"}, "height_over_the_clean_face's_outermost_heavy_atom_ang": -2.2, "binding_energy_eV": {"r²SCAN": 20.96, "HSE06": 20.95, "PBEsol": 20.59}, "shifts": [{"from": "the substrate's own line", "eV": {"r²SCAN": 0.11, "HSE06": 0.12, "PBEsol": 0.09}, "initial-state_part_in_r²SCAN_eV": 0.03, "final-state_part_in_r²SCAN_eV": 0.08}], "in_r²SCAN": {"bader_charge_without_and_with_the_hole_e": [2.67, 2.82], "correction_for_the_hole's_images_already_included_eV": 2.34}}], "agreement_of_the_functionals": {"shifts_whose_sign_they_agree_on": 6, "shifts_whose_sign_they_disagree_on": 0, "other_shifts_within_0.1_eV_of_zero_in_one_or_more": 1, "their_mean_span": "0.15 eV, or 9% of the shifts' mean size"}, "clean_face's_top_atoms'_binding_energies_in_r²SCAN_eV": ["O bonded to 2 H and Hf, 0.0 Å deep: 537.98", "Hf bonded to 6 O, 2.1 Å deep: 21.13", "O bonded to H and Hf, 0.3 Å deep: 535.97", "O bonded to H and 2 Hf, 1.0 Å deep: 536.33", "Hf bonded to 7 O, 2.6 Å deep: 21.05", "O bonded to 3 Hf, 1.7 Å deep: 534.41", "O bonded to 4 Hf, 3.0 Å deep: 535.10", "O bonded to 3 Hf, 2.3 Å deep: 534.28"], "structure": {"about": "In Å, with z along the outward normal. The atoms with lines are numbered, and the rest of the species and the slab's nearest atoms follow.", "cell_ang": [[11.87, 0.0, 0.0], [-4.945, 11.033, 0.0], [0.0, 0.0, 23.0]], "atoms": ["F1 0.00 0.00 0.00", "Xe2 0.38 -6.75 2.27", "F3 -4.61 -2.96 0.86", "Hf4 -1.19 -1.12 -1.64", "O5 1.38 -1.43 -1.82", "Hf6 -4.47 -3.24 -1.12", "Hf7 1.26 -3.62 -1.44", "O 2.45 -0.80 -2.65", "H -4.28 -1.04 1.01", "O -3.08 -1.65 -1.30", "O 1.32 -3.83 -3.51", "H 0.09 -1.99 0.59", "O 2.39 -5.38 -1.59", "O 0.01 -5.21 -0.86", "O -3.45 -4.08 -2.77", "Hf 1.65 0.63 -1.17", "O -0.78 -3.10 -2.37", "O -5.45 -5.15 -1.01", "O 3.35 -3.00 -1.42", "O -2.31 0.73 -1.47", "O -0.22 -2.43 -0.20", "O -5.58 -1.37 -0.89", "O -1.58 -1.09 -3.80", "O -2.71 -4.29 -0.30", "O -6.24 -3.19 -2.46", "O 0.01 0.57 -2.50", "O 2.02 -3.71 0.77", "H -2.19 -3.77 0.31", "O 0.66 2.41 -0.79", "O 3.37 -0.35 -0.25", "H 2.44 -2.86 0.94"]}, "run_times": ["the ground state of a slab in VASP, in PBEsol and then r²SCAN and then HSE06, with its answer to a field (147 atoms): 3,334 s on 16 vCPUs (Intel Xeon).", "a core hole of a slab in VASP, in PBEsol and then r²SCAN and then HSE06, 7 runs (147 atoms): 2,209 to 3,323 s each on 16 vCPUs (AMD EPYC, Intel Xeon)."]}